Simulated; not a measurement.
{"formula": "Sc6PtAu5", "space_group": "Immm", "property": "optical response and colour of a metal", "method": {"name": "r²SCAN", "program": "dft", "known_error": "In our tests on 21 metals, its reflectance near 633 nm missed the measured one by 4 percentage points in the median, but by 19 to 28 in copper, TiN and AuAl₂, and in an earlier test by 38 in VN."}, "notes": ["The spectrum is that of independent particles, without local fields or spin–orbit coupling. The free electrons' damping isn't calculated, but taken as 0.1 eV. The transitions between bands are smeared by 0.1 eV, and their lifetimes, which would smooth peaks and dips, are left out.", "A reflectance is a flat surface's at normal incidence, and the colour is that of its mirror reflection in daylight. They and ε are means over polarisations. The film is free-standing and has that mean ε, and the sunlight is AM1.5G. The sphere is far smaller than the wavelength, and a value for a range is a mean over photon energy. The dip is the lowest clear local minimum from 390 to 750 nm, and its place is only rough.", "r²SCAN puts the filled d bands of Au too high, so any transitions from them begin too low, in a true metal by some tenths of an eV.", "The lowest plasmon is taken as the first energy at which ε₁ rises through zero with an ε₂ under 2, or under 5 if that zero is sharp. The strongest peak of energy loss can lie far higher. Over 8 eV ε₁ often grazes zero, so the plasmon can be many eV wide, and another zero could have counted. Its energy hasn't been tested against measurement."], "values": {"unscreened_plasma_energy_of_free_electrons_eV": 5.18, "least_unscreened_plasma_energy_over_polarisations_eV": 4.92, "polarisation_of_plasmon_and_onset": "none, as they are those of the mean ε", "lowest_plasmon_eV": 11.98, "interband_onset_eV": null, "reflectance_percent": {"450 nm": 24, "550 nm": 32, "633 nm": 53, "650 nm": 56}, "permittivity_at_633_nm": {"ε1": -3.9, "ε2": 5.4}, "dip_in_reflectance": {"wavelength_nm": 490, "reflectance_percent": 22}, "interband_ε2": {"0.5 eV": 67, "0.75 eV": 24, "1 eV": 11, "1.25 eV": 6.4, "1.5 eV": 5.6, "2 eV": 4.9, "3 eV": 6.2, "5 eV": 9.4}, "plasmonic_quality_−ε1/ε2_at_633_nm": 0.72, "colour_CIELAB": {"L*": 66, "a*": 17, "b*": 16, "C*": 24}, "sunlight_absorbed_by_an_opaque_piece_percent": 39, "daylight_through_a_10_nm_film_percent": 62, "width_of_hyperbolic_range_eV": 0.0, "absorption_of_a_small_sphere_in_water_um2_per_um3": {"400 to 700 nm": 28, "700 to 1350 nm": 7.8}, "mean_interband_ε2_from_800_to_2500_nm": 18}, "structure": {"cell": {"a": 4.763, "b": 6.734, "c": 14.281}, "sites": [["Sc", "4g", 0, 0.2423, 0], ["Sc", "8l", 0, 0.2542, 0.3366], ["Pt", "2b", 0, 0.5, 0.5], ["Au", "2c", 0.5, 0.5, 0], ["Au", "4i", 0, 0, 0.1726], ["Au", "4j", 0.5, 0, 0.335]], "relaxed_in": "r²SCAN", "starting_structure": "a calculated one from the Alexandria database"}, "ground_state": {"method": "r²SCAN", "program": "dft", "energy_above_hull_meV_per_atom": 6, "magnetic_order": "none"}, "notes_on_the_results": {"notes": ["The free electrons' plasma energy is 5.18 eV (5.2 along a, 5.4 along b and 4.9 along c). The mean ε₁ first rises through zero at 2.30 eV, but with an ε₂ of 4.3 that is too damped to count as a plasmon. With such a loss a zero counts only if its width is under a fifth of its energy, and this one's width is 0.74 eV. The lowest zero that is sharp, or has little loss, is the plasmon at 11.98 eV.", "Up to 8 eV, the mean ε₂ of the transitions between bands has a local peak of 13 at 5.5 eV. It is already over 1 at 0.3 eV, the lowest energy that is looked at, so no onset is given. A clear window, in which it stays under 1 just above the plasmon, is looked for only where the plasmon lies under 5 eV.", "Between 0.5 and 5 eV, a small sphere of it in water absorbs with its most prominent peak at 2.11 eV, where its cross-section for each volume is 44 μm² per μm³ and ε is −2.2 + 4.8i. The sphere's plasmon needs ε₁ near −3.5 and a small ε₂.", "From 5.62 eV to 5.71 eV, ε₁ is negative for one polarisation and positive for another. But to count as hyperbolic it has to be larger in size than ε₂ in both, and no such range is 0.05 eV wide. Within that stretch it comes nearest at 5.66 eV, where ε is −0.03 + 13i along a, 0.24 + 12i along b and −0.29 + 12i along c."]}, "run_times": {"this_property": ["r²SCAN single point with independent-particle optics (12 atoms, 243 k-points, 194 bands, k·p interpolation between the k-points): 2.8 min on 4 vCPUs (AMD EPYC)."]}}